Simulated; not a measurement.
{"formula": "Tb3Co2Ge4", "space_group": "C2/m", "property": "orbital make-up of the electronic states", "method": {"name": "r²SCAN, with Löwdin's projections of the states", "program": "our DFT code", "known_error": "In our tests on 61 crystals, our DFT code and VASP agreed within 0.05 eV on a centre and 1 point on a share nine times in ten, but another choice of orbitals often changes a share by 10 to 60% of itself, and typically moves a centre by 0.1 eV, or by 0.3 for an early metal's d and 0.7 for a metal's p."}, "notes": ["Our DFT code projects the states on free atoms' orbitals, made orthogonal by Löwdin's method, and our own script averages over energy, so counts and shares are approximate.", "A shell's centre is the mean energy of the middle 80% of its filled states, over all its element's atoms, and its marks are the means around their 10% and 90% points. Its count includes its share of the bonds, so a formally empty shell has one too.", "Energies are from the Fermi level, and states are counted down to −12 eV, or −17 for Tb 5d, Ge 4s and Ge 4p. A shell may have gaps between its marks, so its centre is a mean and needn't be a level. Weight in a distant band can pull a mark far out, and the centre too.", "Densities of states are of both spins, and are converged to about 5%, except beside narrow peaks and in dips. Those at the Fermi level are averaged over about 0.1 eV, so beside a steep edge they take in its tail.", "The rest of the states lies in shells that aren't named, such as most elements' outer s, or in no orbital, as between the atoms. Most metals' empty p shells aren't projected on, so their neighbours' counts and shares take in part of that weight.", "The d shell of Tb is wide enough to take in part of the neighbours' states, so its weight in the filled states and at the Fermi level can be too high.", "The remaining notes are on the crystal's structure and ground state.", "Tb is calculated as trivalent, with its 4f electrons held in the core, so their moment and levels are left out. Its PAW file is pslibrary's, regenerated with an added f projector that was set by agreement with VASP.", "r²SCAN puts the magnetic metals Cr, Fe and Co too low in energy beside many of their compounds, so one that has been made can seem unstable, most of all where that element is among its competing phases.", "A non-collinear magnetic order, of which none was calculated, may be lower.", "r²SCAN can give a metal moments that are too large, or that the real one lacks, and can choose the wrong order."], "values": {"filled_shells": {"Tb 5d": {"electrons_per_atom": 2.3, "centre_eV": -2.62, "lower_mark_eV": -8.1, "upper_mark_eV": -0.4}, "Co 3d": {"electrons_per_atom": 7.9, "centre_eV": -2.1, "lower_mark_eV": -3.6, "upper_mark_eV": -0.7}, "Ge 4s": {"electrons_per_atom": 1.4, "centre_eV": -8.94, "lower_mark_eV": -10.5, "upper_mark_eV": -5.1}, "Ge 4p": {"electrons_per_atom": 2.9, "centre_eV": -3.0, "lower_mark_eV": -5.6, "upper_mark_eV": -1.0}}, "states_at_the_fermi_level_per_eV_per_atom": 0.46, "mean_states_per_eV_per_atom_in_ranges_from_the_fermi_level": {"−1.5 to 0 eV": 0.73, "−0.3 to 0 eV": 0.54, "0 to 0.3 eV": 0.42, "0 to 1.5 eV": 0.49}, "shares_at_the_fermi_level_percent": {"Tb 5d": 39, "Co 3d": 36, "Ge 4p": 19, "Ge 4s": 2, "the rest": 5}, "states_at_the_fermi_level_per_eV_per_atom_of_its_element": {"Tb 5d": 0.54, "Co 3d": 0.74, "Ge 4s": 0.02, "Ge 4p": 0.19}}, "structure": {"cell": {"a": 10.646, "b": 4.16, "c": 8.059, "beta": 107.89}, "sites": [["Tb", "2a", 0, 0, 0], ["Tb", "4i", 0.3752, 0, 0.3089], ["Co", "4i", 0.3105, 0, 0.6339], ["Ge", "4i", 0.0981, 0, 0.3999], ["Ge", "4i", 0.2898, 0, 0.9209]], "relaxed_in": "r²SCAN", "starting_structure": "a calculated one from the Materials Project"}, "ground_state": {"method": "r²SCAN", "program": "our DFT code", "energy_above_hull_meV_per_atom": 16, "magnetic_order_without_4f_moments": "antiferromagnetic"}, "notes_on_the_results": {"notes": ["Within 1.5 eV of the Fermi level the density of states, per eV and atom and averaged over about 0.1 eV, is highest (1.11) at the lower end of that range. Within 1.5 eV of the Fermi level it is lowest (0.40) at the upper end of that range."]}, "run_times": {"this_property": ["Our DFT code, r²SCAN single point with density of states (18 atoms, 175 k-points, 1,053-point k-mesh for the density of states, spin-polarised): 7.1 min on 16 vCPUs (AMD EPYC)."]}}